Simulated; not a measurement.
{"formula": "CdTe", "space_group": "F-43m", "property": "self-trapping of a carrier as a small polaron", "of": {"carrier": "electron"}, "method": {"name": "r²SCAN+rVV10 supercell at one k-point, searched from several distortions in PBEsol, with the carrier's self-interaction avoided by taking its energy from an orbital of the distorted, neutral cell and its forces from a run with a twentieth of it", "program": "VASP 6.6.1, with our DFT code for the permittivities", "known_error": "In 34 cases in oxides and halides, of which only three were free holes, it agreed with measurement on whether a carrier traps itself."}, "notes": ["A starting distortion around a single atom was calculated for Cd, and for no other element.", "The values leave out spin–orbit coupling.", "The remaining notes are on the crystal's structure and ground state.", "Without spin–orbit coupling, a narrow gap in r²SCAN+rVV10 of a compound of Sb, Te, Hg or Tl can be too wide as well as too narrow.", "With spin–orbit coupling a gap in r²SCAN+rVV10 is usually too narrow, so it needn't be nearer the real one than the gap without."], "values": {"trapping_energy_eV": 0.0}, "structure": {"cell": {"a": 6.52}, "sites": [["Cd", "4a", 0, 0, 0], ["Te", "4c", 0.25, 0.25, 0.25]], "relaxed_in": "r²SCAN+rVV10", "starting_structure": "a measured one from the Crystallography Open Database"}, "ground_state": {"method": "r²SCAN+rVV10", "program": "our DFT code", "energy_above_hull_meV_per_atom": 0, "magnetic_order": "none"}, "notes_on_the_results": {"notes": ["The supercell has 54 atoms, and its images lie 13.8 Å apart. In that cell, at one mean-value k-point, away from Γ, VASP relaxed one starting distortion with PBEsol, in which it never bound the electron, and then that one with r²SCAN+rVV10. In r²SCAN+rVV10, at that k-point, the undistorted cell's lowest empty orbital is 54% on Te and 46% on Cd, counting only what lies within spheres about the atoms, which would miss much of it if it is s-like.", "No self-trapped electron was found. From the likeliest starting structure it spread too far to count as localised in both functionals, even when the forces that it exerts on the atoms were artificially increased. So the trapping energy is given as 0. A large polaron, wider than the cell, isn't ruled out."]}, "run_times": {"this_property": ["Our DFT code, r²SCAN single point, 2 runs (2 atoms): 2 s (5×5×5 k-mesh) and 3 s (8×8×8 k-mesh) on 4 vCPUs (Intel Xeon 6975P-C).", "Our DFT code, r²SCAN single point with band energies, 2 runs (2 atoms, 5×5×5 k-mesh): 4 s (bands at 47 k-points) and 5 s (bands at 2 k-points) on 4 vCPUs (Intel Xeon).", "Our DFT code, r²SCAN DFPT Γ-point phonons, permittivity and Born charges with their ground state (2 atoms, 7×7×7 k-mesh, 10×10×10 k-mesh for the density and further k-points of its own for the field's response): 36 s on 4 vCPUs (AMD EPYC).", "pydefect, finite-size charge corrections: 2 s on 4 vCPUs (Intel Xeon)."]}}